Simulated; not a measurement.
{"formula": "CsCuHfTe3", "space_group": "P2_1/m", "property": "orbital make-up of the electronic states", "method": {"name": "r²SCAN+rVV10, with Löwdin's projections of the states", "program": "our DFT code", "known_error": "In our tests on 61 crystals, our DFT code and VASP agreed within 0.05 eV on a centre and 1 point on a share nine times in ten, but another choice of orbitals often changes a share by 10 to 60% of itself, and typically moves a centre by 0.1 eV, or by 0.3 for an early metal's d and 0.7 for a metal's p."}, "notes": ["Our DFT code projects the states on free atoms' orbitals, made orthogonal by Löwdin's method, and our own script averages over energy, so counts and shares are approximate.", "A shell's centre is the mean energy of the middle 80% of its filled states, over all its element's atoms, and its marks are the means around their 10% and 90% points. Its count includes its share of the bonds, so a formally empty shell has one too.", "Energies are from the valence-band top, and states are counted down to −12 eV, or −17 for Cs 5p, Hf 5d, Te 5s and Te 5p. A shell may have gaps between its marks, so its centre is a mean and needn't be a level. Weight in a distant band can pull a mark far out, and the centre too.", "The shares of the highest filled and the lowest empty state are means over any states that are degenerate with them. Those within 0.3 eV can differ, since a flatter band nearby can outweigh that state.", "The rest of the states lies in shells that aren't named, such as most elements' outer s, or in no orbital, as between the atoms. Most metals' empty p shells aren't projected on, so their neighbours' counts and shares take in part of that weight.", "The empty d shell of Cs isn't projected on, so the other atoms' shares take in part of that weight.", "These states are calculated without spin–orbit coupling, which would split Cs 5p, Hf 5d and Te 5p, and could mix or swap the make-up of the band edges.", "The remaining notes are on the crystal's structure and ground state.", "The ground state's two gaps alone don't show whether spin–orbit coupling has inverted the bands.", "r²SCAN+rVV10 puts Cu's and Ag's filled d levels too high, so such a compound's gap is typically 0.6 to 1.1 eV too narrow, and can close.", "With spin–orbit coupling a gap in r²SCAN+rVV10 is usually too narrow, unless the bands are inverted, so it needn't be nearer the real one than the gap without."], "structure": {"cell": {"a": 9.854, "b": 4.152, "c": 10.631, "beta": 115.29}, "sites": [["Cs", "2e", 0.2391, 0.25, 0.2631], ["Cu", "2e", 0.084, 0.25, 0.6014], ["Hf", "2e", 0.6943, 0.25, 0.1658], ["Te", "2e", 0.1151, 0.25, 0.858], ["Te", "2e", 0.5245, 0.25, 0.8583], ["Te", "2e", 0.7865, 0.25, 0.4531]], "relaxed_in": "r²SCAN+rVV10", "starting_structure": "a calculated one from the Alexandria database"}, "values": {"filled_shells": {"Cs 5p": {"electrons_per_atom": 6.0, "centre_eV": -9.53, "lower_mark_eV": -9.9, "upper_mark_eV": -9.4}, "Cu 3d": {"electrons_per_atom": 9.8, "centre_eV": -2.7, "lower_mark_eV": -3.8, "upper_mark_eV": -1.5}, "Hf 5d": {"electrons_per_atom": 2.8, "centre_eV": null, "lower_mark_eV": null, "upper_mark_eV": -1.4}, "Te 5s": {"electrons_per_atom": 1.8, "centre_eV": -11.52, "lower_mark_eV": -12.2, "upper_mark_eV": -8.8}, "Te 5p": {"electrons_per_atom": 4.7, "centre_eV": -3.0, "lower_mark_eV": -4.9, "upper_mark_eV": -1.2}}, "shares_within_0.3_eV_of_the_valence_band_top_percent": {"Te 5p": 61, "Cu 3d": 22, "Hf 5d": 14, "the rest": 2}, "shares_within_0.3_eV_of_the_conduction_band_bottom_percent": {"Hf 5d": 74, "Te 5p": 12, "Cu 3d": 1, "Te 5s": 1, "the rest": 11}, "shares_of_the_highest_filled_state_percent": {"Te 5p": 65, "Cu 3d": 20, "Hf 5d": 13, "the rest": 1}, "shares_of_the_lowest_empty_state_percent": {"Hf 5d": 77, "Te 5p": 8, "Te 5s": 1, "Cu 3d": 1, "the rest": 13}}, "ground_state": {"method": "r²SCAN+rVV10", "program": "our DFT code", "energy_above_hull_meV_per_atom": 0, "magnetic_order": "none"}, "notes_on_the_results": {"notes": ["Part of Hf 5d lies far down, among the s bands, which pull its lower mark down to −8.9 eV, and can pull its centre too, which comes out at −3.35 eV, so neither is given as a value.", "The highest energy at which Cs 5p holds most of the states is −9.21 eV, and the next band begins 3.70 eV above that."]}, "run_times": {"this_property": ["Our DFT code, r²SCAN+rVV10 single point with density of states (12 atoms, 84 k-points, 588-point k-mesh for the density of states): 2.0 min on 16 vCPUs (Intel Xeon)."]}}